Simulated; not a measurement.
{"formula": "Fe4NiIr7", "space_group": "P-3m1", "property": "Bader charges", "method": {"name": "r²SCAN, with Bader's analysis of the density", "program": "our DFT code", "known_error": "In our tests on over 100 crystals, our DFT code's and VASP's mean charges of an element differed by 0.01 e in the median, and by about 0.3 e at most, in perchlorates, where our DFT code's match a calculation with all the electrons."}, "notes": ["Sites are numbered by element in the order of the structure's list, and are given only where an element's atoms differ by 0.05 e or more.", "A Bader charge is not an oxidation state: in a salt it's usually smaller, and in an alloy it also counts how the atoms share the space.", "Our own script averages the atoms' charges, and gives any maximum of the density on a bond between two like atoms of a non-metal or metalloid to those atoms.", "Electrons between the atoms, as in an electride, count as an atom's unless the density has a maximum there.", "The values leave out spin–orbit coupling.", "The remaining notes are on the crystal's structure and ground state.", "r²SCAN puts the magnetic metals Cr, Fe and Co too low in energy beside many of their compounds, so one that has been made can seem unstable, most of all where that element is among its competing phases.", "r²SCAN can give a metal moments that are too large, or that the real one lacks, and can choose the wrong order."], "caution": "The crystal's structure or ground state is in some doubt; see the notes after the results.", "values": {"mean_charges_e": {"Fe": 0.6, "Ni": 0.31, "Ir": -0.39}, "charges_of_unlike_sites_e": {"Ir1": -0.58, "Ir2": -0.31, "Ir3": -0.31, "Ir4": -0.45}, "mean_basin_volumes_Å3": {"Fe": 10.2, "Ni": 10.4, "Ir": 15.6}}, "structure": {"cell": {"a": 2.691, "c": 25.615}, "sites": [["Fe", "2d", "1/3", "2/3", 0.1636], ["Fe", "2d", "1/3", "2/3", 0.4173], ["Ni", "1a", 0, 0, 0], ["Ir", "1b", 0, 0, 0.5], ["Ir", "2c", 0, 0, 0.2453], ["Ir", "2d", "1/3", "2/3", 0.6646], ["Ir", "2d", "1/3", "2/3", 0.9186]], "relaxed_in": "r²SCAN", "starting_structure": "a calculated one from the Alexandria database"}, "ground_state": {"method": "r²SCAN", "program": "our DFT code", "energy_above_hull_meV_per_atom": 91, "magnetic_order": "ferrimagnetic"}, "notes_on_the_results": {"notes": ["The remaining notes are on the crystal's structure and ground state.", "In its magnetic order, a distortion shifts atoms by up to 0.02 Å, which is averaged out in the structure that is given."]}, "run_times": {"this_property": ["Our DFT code, r²SCAN single point with Bader charges (12 atoms, 648 k-points, spin-polarised): 97 s on 16 vCPUs (Intel Xeon)."]}}